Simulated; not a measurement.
{"formula": "Ca2AlNbO6", "space_group": "P2_1/c", "property": "relaxed structure and ground state", "method": {"name": "r²SCANh", "program": "dft", "in_general": "The crystal is relaxed with density functional theory in a plane-wave PAW code, using r²SCANh, a hybrid of r²SCAN with a tenth of exact exchange, with spin. DFT starts from a learned potential's guess (PET-MAD or PET-OMat) where that lies near the starting structure, and from the starting structure too where the guess goes far. A few collinear magnetic orders are tried wherever a moment survives, and the relaxation keeps the starting symmetry unless such an order lowers it. All this is at 0 K, for perfectly ordered crystals, without zero-point energy, spin–orbit coupling, a Hubbard U or long-range dispersion forces. Here r²SCAN relaxes each crystal first and searches its magnetic orders. r²SCANh then relaxes it again on a coarser k-mesh, and its energy is corrected to the usual mesh by the change that r²SCAN shows between the two. That leaves an error of about 2 meV per atom in an insulator, and up to 20 in a metal. Where both functionals give a crystal no moments and a gap of over 0.15 eV, and r²SCAN shows that the coarser mesh displaces its structure, that is corrected in the same way."}, "values": {"volume_Å3_per_atom": 10.99, "density_g_per_cm3": 4.47, "formation_energy_eV_per_atom": -3.302, "band_gap_eV": 4.93, "least_direct_gap_eV": 4.98, "magnetic_order": "none"}, "structure": {"cell": {"a": 5.349, "b": 5.412, "c": 9.277, "beta": 125.08}, "sites": [["Ca", "4e", 0.2415, 0.0364, 0.749], ["Al", "2a", 0, 0, 0], ["Nb", "2d", 0.5, 0, 0.5], ["O", "4e", 0.1706, 0.2171, 0.4628], ["O", "4e", 0.2452, 0.709, 0.4623], ["O", "4e", 0.3169, 0.0163, 0.2452]], "relaxed_in": "r²SCANh", "starting_structure": "a calculated one from the Open Quantum Materials Database", "before_relaxation": {"space_group": "P2_1/c", "cell": {"a": 5.363, "b": 5.446, "c": 9.312, "beta": 125.04}, "sites": [["Ca", "4e", 0.2407, 0.04, 0.7487], ["Al", "2a", 0, 0, 0], ["Nb", "2d", 0.5, 0, 0.5], ["O", "4e", 0.1633, 0.2154, 0.4607], ["O", "4e", 0.2447, 0.7045, 0.4599], ["O", "4e", 0.3197, 0.019, 0.2435]]}}, "notes_on_the_results": {"notes": ["Relaxed Ca₂AlNbO₆: space group P2_1/c, 20 atoms in the primitive cell, 10.99 Å³ per atom, 4.47 g/cm³", "Neighbours: Ca has 10 O (8 at 2.35 to 2.67 and 2 at 3.02 to 3.03 Å) [2 more O at 3.21 to 3.22 Å]. Al has 6 O (2 at 1.90 and 4 at 1.91 Å) [AlO₆ octahedron]. Nb has 6 O (2 at 1.97 and 4 at 1.98 Å) [NbO₆ octahedron]. O1 has 1 Al at 1.91 Å, 1 Nb at 1.98 Å (Al–O–Nb 156°) and 3 Ca (1 at 2.37, 1 at 2.59 and 1 at 2.64 Å). O2 has 1 Al at 1.91 Å, 1 Nb at 1.98 Å (Al–O–Nb 156°) and 3 Ca (1 at 2.37, 1 at 2.58 and 1 at 2.67 Å). O3 has 1 Al at 1.90 Å, 1 Nb at 1.97 Å (Al–O–Nb 157°) and 4 Ca (2 at 2.35 to 2.46 and 2 at 3.02 to 3.03 Å). The shortest Ca–Al distance is 3.14 Å, Ca–Nb 3.15 Å, Ca–Ca 3.75 Å and Al–Nb 3.80 Å.", "Formation energy: −3.302 eV per atom, from fcc Ca (space group Fm-3m), fcc Al (space group Fm-3m), bcc Nb (space group Im-3m) and O₂ molecules.", "Magnetism: no moments.", "r²SCAN had relaxed the crystal to 11.06 Å³ per atom.", "Band gap (r²SCANh): 4.93 eV, indirect, from a point near k = (0.4, 0.39, −0.4) to Γ. The least direct gap is 4.98 eV, at Γ. On this structure r²SCAN's gap is 4.08 eV, and its least direct gap is 4.12 eV. Here k is in the reciprocal axes of the conventional cell."]}, "run_times": {"this_calculation": ["r²SCAN single point, 2 runs (20 atoms): 4 s (18 k-points) and 41 s (36 k-points, spin-polarised) on 4 vCPUs (Intel Xeon).", "r²SCAN single point, 2 runs (20 atoms, 200 k-points): 5 to 15 s each on 16 vCPUs (AMD EPYC).", "r²SCAN relaxation (20 atoms, 36 k-points, 6 steps): 9 s on 16 vCPUs (AMD EPYC).", "r²SCANh relaxation (20 atoms, 18 k-points, 4 steps): 4.5 min on 16 vCPUs (AMD EPYC).", "r²SCAN single point with band energies (20 atoms, 36 k-points, bands at 97 k-points): 9 s on 16 vCPUs (Intel Xeon).", "r²SCAN single point with band energies (20 atoms, 36 k-points, bands at 32 k-points): 25 s on 4 vCPUs (Intel Xeon).", "r²SCANh single point with band energies (20 atoms, 24 k-points, bands at 3 k-points): 43 s on 16 vCPUs (Intel Xeon).", "Together these used 98 vCPU-minutes."]}}